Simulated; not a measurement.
{"series": "Exchange of X in MoCp(CO)3X with NH3, in the gas", "what_changes": "the ligand X", "about": "These values are gathered from the members' own records, and the series may have further members that aren't given here. A pair of members is compared in the methods that have both. The methods disagree on it if two put it in opposite orders, each by more than any stated margin, and it's otherwise too close to tell if one is within that margin. Signs are counted likewise. A percentage is null where the mean size is within the margin. Agreement between methods doesn't show that they're right.", "quantities": [{"quantity": "the reaction's enthalpy at 298 K, in kJ/mol", "methods_and_checks": ["Single points, in Gaussian bases, on PBE0-D3(BJ) structures, with shared vibrational and spin–orbit terms. CCSD(T) is in a triple-zeta basis, with MP2's correction to quadruple zeta. A member may never have been made. The check that follows covers only the members that are marked as within it. On 30 measured exchange enthalpies (nearly all the mean, per ligand, of replacing all of a centre's halides, methyls or hydrides with HF or water), ωB97M-V is off by a mean of 5 kJ/mol (11%), and passes the marks that were set beforehand."], "members": [{"member": "MoCpH(CO)3 (X = H)", "ωB97M-V": 92.0, "PBE0-D3(BJ)": 95.8, "r²SCAN-D4": 79.4, "ωB97M(2)": 87.4, "CCSD(T)": 86.4}, {"member": "MoCpMe(CO)3 (X = Me)", "ωB97M-V": -2.9, "PBE0-D3(BJ)": -3.3, "r²SCAN-D4": -13.3, "ωB97M(2)": -3.5, "CCSD(T)": -2.6}, {"member": "MoCpEt(CO)3 (X = Et)", "ωB97M-V": -3.6, "PBE0-D3(BJ)": -2.7, "r²SCAN-D4": -9.9, "ωB97M(2)": -1.7, "CCSD(T)": 0.2}], "agreement": {"margin": 4.0, "all methods": {"on_each_member's_sign": {"agree": 1, "disagree": 0, "too_close_to_tell": 2}, "on_each_pair's_order": {"agree": 2, "disagree": 0, "too_close_to_tell": 1}}, "PBE0-D3(BJ) against ωB97M-V": {"on_each_member's_sign": {"agree": 1, "disagree": 0, "too_close_to_tell": 2}, "on_each_pair's_order": {"agree": 2, "disagree": 0, "too_close_to_tell": 1}, "mean_difference": 1.43, "mean_absolute_difference_as_percent_of_the_mean_size": 5.2, "mean_absolute_difference_in_changes_between_members_as_percent_of_their_mean_size": 4.4}, "r²SCAN-D4 against ωB97M-V": {"on_each_member's_sign": {"agree": 1, "disagree": 0, "too_close_to_tell": 2}, "on_each_pair's_order": {"agree": 2, "disagree": 0, "too_close_to_tell": 1}, "mean_difference": -9.77, "mean_absolute_difference_as_percent_of_the_mean_size": 29.7, "mean_absolute_difference_in_changes_between_members_as_percent_of_their_mean_size": 6.6}, "ωB97M(2) against ωB97M-V": {"on_each_member's_sign": {"agree": 1, "disagree": 0, "too_close_to_tell": 2}, "on_each_pair's_order": {"agree": 2, "disagree": 0, "too_close_to_tell": 1}, "mean_difference": -1.1, "mean_absolute_difference_as_percent_of_the_mean_size": 7.2, "mean_absolute_difference_in_changes_between_members_as_percent_of_their_mean_size": 6.8}, "CCSD(T) against ωB97M-V": {"on_each_member's_sign": {"agree": 1, "disagree": 0, "too_close_to_tell": 2}, "on_each_pair's_order": {"agree": 2, "disagree": 0, "too_close_to_tell": 1}, "mean_difference": -0.5, "mean_absolute_difference_as_percent_of_the_mean_size": 9.8, "mean_absolute_difference_in_changes_between_members_as_percent_of_their_mean_size": 9.8}}}, {"quantity": "the saddle point's enthalpy over the separate reactants at 298 K, in kJ/mol", "methods_and_checks": ["Single points, in Gaussian bases, on PBE0-D3(BJ) structures, with shared vibrational and spin–orbit terms. CCSD(T) is in a triple-zeta basis, with MP2's correction to quadruple zeta. A member may never have been made. The check that follows covers only the members that are marked as within it. A check on 9 measured activation energies (of β-hydride elimination from alkyls of B, Al and Ga, and of the decay of SiH4, Si2H6 and GeH4) missed its marks, as only 5 gave a saddle in PBE0. With ωB97M-V added for such saddles, 9 of the same cases give one, and ωB97M-V is off by a mean of 10 kJ/mol (6.3%), and most on Si2H6, whose saddle lies under its products. Its changes between like molecules are 83% off, and too few are clear for a verdict. Any complex of the two reactants isn't calculated here. Where a Lewis acid meets a base such as NH3 or H2O, the barrier from their complex can be higher by 100 kJ/mol or more."], "members": [{"member": "MoCpH(CO)3 (X = H)", "ωB97M-V": 281.5, "PBE0-D3(BJ)": 274.8, "r²SCAN-D4": 260.8, "ωB97M(2)": 280.0, "CCSD(T)": 274.1}, {"member": "MoCpMe(CO)3 (X = Me)", "ωB97M-V": 233.9, "PBE0-D3(BJ)": 220.6, "r²SCAN-D4": 207.6, "ωB97M(2)": 238.1, "CCSD(T)": 235.3}, {"member": "MoCpEt(CO)3 (X = Et)", "ωB97M-V": 230.8, "PBE0-D3(BJ)": 218.0, "r²SCAN-D4": 206.7, "ωB97M(2)": 235.9, "CCSD(T)": 233.6}], "agreement": {"margin": 4.0, "all methods": {"on_each_member's_sign": {"agree": 3, "disagree": 0}, "on_each_pair's_order": {"agree": 2, "disagree": 0, "too_close_to_tell": 1}}, "PBE0-D3(BJ) against ωB97M-V": {"on_each_member's_sign": {"agree": 3, "disagree": 0}, "on_each_pair's_order": {"agree": 2, "disagree": 0, "too_close_to_tell": 1}, "mean_difference": -10.9, "mean_absolute_difference_as_percent_of_the_mean_size": 4.4, "mean_absolute_difference_in_changes_between_members_as_percent_of_their_mean_size": 13.0}, "r²SCAN-D4 against ωB97M-V": {"on_each_member's_sign": {"agree": 3, "disagree": 0}, "on_each_pair's_order": {"agree": 2, "disagree": 0, "too_close_to_tell": 1}, "mean_difference": -23.7, "mean_absolute_difference_as_percent_of_the_mean_size": 9.5, "mean_absolute_difference_in_changes_between_members_as_percent_of_their_mean_size": 11.0}, "ωB97M(2) against ωB97M-V": {"on_each_member's_sign": {"agree": 3, "disagree": 0}, "on_each_pair's_order": {"agree": 2, "disagree": 0, "too_close_to_tell": 1}, "mean_difference": 2.6, "mean_absolute_difference_as_percent_of_the_mean_size": 1.4, "mean_absolute_difference_in_changes_between_members_as_percent_of_their_mean_size": 13.0}, "CCSD(T) against ωB97M-V": {"on_each_member's_sign": {"agree": 3, "disagree": 0}, "on_each_pair's_order": {"agree": 2, "disagree": 0, "too_close_to_tell": 1}, "mean_difference": -1.07, "mean_absolute_difference_as_percent_of_the_mean_size": 1.6, "mean_absolute_difference_in_changes_between_members_as_percent_of_their_mean_size": 20.1}}}]}